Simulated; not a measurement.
{"formula": "K2Li2ThSe4", "space_group": "C2/m", "property": "Bader charges", "method": {"name": "r²SCAN+rVV10, with Bader's analysis of the density", "program": "our DFT code", "known_error": "In our tests on over 100 crystals, our DFT code's and VASP's mean charges of an element differed by 0.01 e in the median, and by about 0.3 e at most, in perchlorates, where our DFT code's match a calculation with all the electrons."}, "notes": ["Sites are numbered by element in the order of the structure's list, and are given only where an element's atoms differ by 0.05 e or more.", "A Bader charge is not an oxidation state: in a salt it's usually smaller, and in an alloy it also counts how the atoms share the space.", "Our own script averages the atoms' charges, and gives any maximum of the density on a bond between two like atoms of a non-metal or metalloid to those atoms.", "The values leave out spin–orbit coupling.", "The remaining notes are on the crystal's structure and ground state.", "The gap in r²SCAN+rVV10 is typically 20 to 30% too narrow, by our tests."], "structure": {"cell": {"a": 15.486, "b": 4.279, "c": 7.764, "beta": 110.66}, "sites": [["K", "4i", 0.1387, 0, 0.5633], ["Li", "4i", 0.316, 0, 0.01], ["Th", "2a", 0, 0, 0], ["Se", "4i", 0.1994, 0, 0.1786], ["Se", "4i", 0.4822, 0, 0.2421]], "relaxed_in": "r²SCAN+rVV10", "starting_structure": "a calculated one from the Alexandria database"}, "values": {"mean_charges_e": {"K": 0.82, "Li": 0.87, "Th": 2.22, "Se": -1.4}, "charges_of_unlike_sites_e": {"Se1": -1.48, "Se2": -1.32}, "mean_basin_volumes_Å3": {"K": 22.5, "Li": 3.6, "Th": 21.9, "Se": 41.6}}, "ground_state": {"method": "r²SCAN+rVV10", "program": "our DFT code", "energy_above_hull_meV_per_atom": 12, "magnetic_order": "none"}, "run_times": {"this_property": ["Our DFT code, r²SCAN+rVV10 single point with Bader charges (9 atoms, 160 k-points): 43 s on 4 vCPUs (Intel Xeon)."]}}